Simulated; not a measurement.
{"formula": "Y3Ag3Zn8", "space_group": "Immm", "property": "optical response and colour of a metal", "method": {"name": "r²SCAN", "program": "dft", "known_error": "In our tests on 21 metals, its reflectance near 633 nm missed the measured one by 4 percentage points in the median, but by 19 to 28 in copper, TiN and AuAl₂, and in an earlier test by 38 in VN."}, "notes": ["The spectrum is that of independent particles, without local fields or spin–orbit coupling. The free electrons' damping isn't calculated, but taken as 0.1 eV. The transitions between bands are smeared by 0.1 eV, and their lifetimes, which would smooth peaks and dips, are left out.", "A reflectance is a flat surface's at normal incidence, and the colour is that of its mirror reflection in daylight. They and ε are means over polarisations. The film is free-standing and has that mean ε, and the sunlight is AM1.5G. The sphere is far smaller than the wavelength, and a value for a range is a mean over photon energy.", "r²SCAN puts the filled d bands of Ag too high, so any transitions from them begin too low, in a true metal by some tenths of an eV.", "The lowest plasmon is taken as the first energy at which ε₁ rises through zero with an ε₂ under 2, or under 5 if that zero is sharp. The strongest peak of energy loss can lie far higher. Over 8 eV ε₁ often grazes zero, so the plasmon can be many eV wide, and another zero could have counted. Its energy hasn't been tested against measurement."], "values": {"unscreened_plasma_energy_of_free_electrons_eV": 3.88, "least_unscreened_plasma_energy_over_polarisations_eV": 3.13, "polarisation_of_plasmon_and_onset": "along a", "lowest_plasmon_eV": 11.95, "interband_onset_eV": null, "reflectance_percent": {"450 nm": 59, "550 nm": 64, "633 nm": 68, "650 nm": 69}, "permittivity_at_633_nm": {"ε1": -11, "ε2": 16}, "interband_ε2": {"0.5 eV": 86, "0.75 eV": 66, "1 eV": 53, "1.25 eV": 37, "1.5 eV": 27, "2 eV": 16, "3 eV": 6.8, "5 eV": 7.0}, "plasmonic_quality_−ε1/ε2_at_633_nm": 0.7, "colour_CIELAB": {"L*": 84, "a*": 0, "b*": 5, "C*": 5}, "sunlight_absorbed_by_an_opaque_piece_percent": 32, "daylight_through_a_10_nm_film_percent": 28, "width_of_hyperbolic_range_eV": 0.0, "absorption_of_a_small_sphere_in_water_um2_per_um3": {"400 to 700 nm": 24, "700 to 1350 nm": 3.7}, "mean_interband_ε2_from_800_to_2500_nm": 51}, "structure": {"cell": {"a": 4.365, "b": 8.859, "c": 13.181}, "sites": [["Y", "2a", 0, 0, 0], ["Y", "4i", 0, 0, 0.2999], ["Ag", "2d", 0.5, 0, 0.5], ["Ag", "4h", 0, 0.2067, 0.5], ["Zn", "8l", 0, 0.2766, 0.138], ["Zn", "8l", 0, 0.3613, 0.3314]], "relaxed_in": "r²SCAN", "starting_structure": "a calculated one from the Alexandria database"}, "ground_state": {"method": "r²SCAN", "program": "dft", "energy_above_hull_meV_per_atom": 17, "magnetic_order": "none"}, "notes_on_the_results": {"notes": ["The free electrons' plasma energy is 3.88 eV (4.7 along a, 3.6 along b and 3.1 along c). The plasmon is given for light polarised along a, where the crystal conducts best. That polarisation's ε₁ first rises through zero at 3.13 eV, but with an ε₂ of 5.2 that is too damped to count as a plasmon. The lowest zero that is sharp, or has little loss, is the plasmon at 11.95 eV.", "Up to 8 eV, the mean ε₂ of the transitions between bands has a local peak of 8.3 at 3.9 eV. For light polarised along a, the ε₂ of the transitions between bands is already over 1 at 0.3 eV, the lowest energy that is looked at, so no onset is given. A clear window, in which it stays under 1 just above the plasmon, is looked for only where the plasmon lies under 5 eV.", "At 633 nm, depending on the polarisation, it reflects 70% along a, 68% along b and 67% along c, a contrast of 3 points.", "Between 0.5 and 5 eV, a small sphere of it in water absorbs with its most prominent peak at 3.02 eV, where its cross-section for each volume is 47 μm² per μm³ and ε is −1.7 + 5.3i for the polarisation that absorbs most. By 5 eV that cross-section has risen further, to 71. The sphere's plasmon needs ε₁ near −3.5 and a small ε₂.", "From 3.14 eV to 4.29 eV, ε₁ is negative for one polarisation and positive for another. But to count as hyperbolic it has to be larger in size than ε₂ in both, and no such range is 0.05 eV wide. Within that stretch it comes nearest at 3.32 eV, where ε is 2.3 + 6.9i along a, −5.0 + 8.1i along b and −0.14 + 6.2i along c."]}, "run_times": {"this_property": ["r²SCAN single point with independent-particle optics (14 atoms, 288 k-points, 144-point k-mesh for the optics, 185 bands, k·p interpolation between the k-points): 2.4 min on 4 vCPUs (AMD EPYC)."]}}